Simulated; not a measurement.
{"formula": "Sn3(PO4)2", "space_group": "C2/c", "property": "band gap under pressure", "method": {"name": "r²SCAN, from cells of slightly less and more volume with the shape and atoms relaxed, at 0 K", "program": "dft", "known_error": "In our tests of r²SCAN on nine mostly stiff crystals without moments, the gap's dE/d ln V was on average 1.0 eV from the measured one and its dE/dP 7 meV per GPa, though a soft crystal's error per GPa can be many times that."}, "notes": ["The slopes leave out spin–orbit coupling, which can change them.", "The remaining notes are on the crystal's structure and ground state.", "The gap in r²SCAN is typically 20 to 30% too narrow, by our tests."], "caution": "Some of these results are doubtful; see the notes after them.", "values": {"gap_slope_with_pressure_meV_per_GPa": null, "gap_slope_with_log_volume_eV": null, "least_direct_gap_slope_with_log_volume_eV": 4.15, "hydrostatic_bulk_modulus_GPa": 21.8}, "structure": {"cell": {"a": 11.91, "b": 8.5, "c": 9.296, "beta": 118.34}, "sites": [["Sn", "4e", 0, 0.0871, 0.25], ["Sn", "8f", 0.1454, 0.4579, 0.9504], ["P", "8f", 0.2351, 0.2062, 0.6901], ["O", "8f", 0.1188, 0.2738, 0.244], ["O", "8f", 0.1593, 0.3559, 0.6152], ["O", "8f", 0.192, 0.0735, 0.5586], ["O", "8f", 0.2113, 0.1573, 0.833]], "relaxed_in": "r²SCAN", "starting_structure": "a guess, made by putting other elements into another crystal's structure, and relaxing or resizing it with learned potentials"}, "ground_state": {"method": "r²SCAN", "program": "dft", "energy_above_hull_meV_per_atom": 23, "band_gap_eV": 2.74, "band_gap_with_spin_orbit_eV": 2.72, "magnetic_order": "none"}, "notes_on_the_results": {"notes": ["With 2% less and more volume (steps of 0.02 in ln V), and the shape and atoms relaxed, the pressure changes by +0.49 and −0.39 GPa, which is a bulk modulus of 21.8 GPa. Each 1% of volume changes a by 0.25%, b by 0.58% and c by 0.21%, and the angles too.", "The r²SCAN gap changes by −101 meV when squeezed and by +90 meV when stretched. Those make no single slope. The squeezed side alone gives a dE/d ln V of 5.04 eV and the stretched side 4.51, and neither counts as a result.", "The least direct gap changes by −89 meV when squeezed and by +77 meV when stretched, so its dE/d ln V is 4.15 eV and its dE/dP is −190.0 meV per GPa.", "Its elastic constants didn't settle whether the structure is mechanically stable, and these results are for it with its symmetry kept.", "The remaining notes are on the crystal's structure and ground state.", "The crystal lies 23 meV per atom above another structure of this formula, a measured one (COD 2106762) in space group P2_1/c."]}, "run_times": {"this_property": ["r²SCAN relaxation in a fixed cell, 9 runs (26 atoms, 100 k-points): from 16 s (2 steps) to 72 s (6 steps) on 16 vCPUs, summing to 6.3 min.", "r²SCAN single point with band energies, 3 runs (26 atoms): from 7 s (30 k-points, bands at 38 k-points) to 28 s (3×3×3 k-mesh, bands at 53 k-points) on 16 vCPUs, summing to 54 s.", "Together these used 1.9 vCPU-hours."]}}